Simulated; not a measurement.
{"formula": "ZnInMoO4", "space_group": "Imma", "property": "electric field gradients and quadrupole couplings", "method": {"name": "r²SCAN+U (U = 2.7 eV on Mo)", "program": "dft", "known_error": "In our tests on 74 crystals, none a known magnet or with a U, 83 quadrupole couplings lay typically 10% from the measured ones, but small ones can be far off, and in four salts with nearly degenerate d orbitals Fe's Mössbauer splittings were mostly 1.6 to 3 times too large."}, "notes": ["The gradients are for atoms at rest. Vzz is the tensor's principal value of largest size. A coupling is the size of eQVzz/h, for the isotope's tabulated quadrupole moment Q (Stone, IAEA, INDC(NDS)-0833, 2021). A site's number counts its element's sites in the structure's order.", "Spin–orbit coupling is left out, which can move the gradients at and beside In. In our tests it moved some heavy elements' by next to nothing, and Bi's in Bi₂Se₃ by over half.", "The gradients are those of the magnetic state, whose order, uneven filling of the orbitals or slight distortion can give a site a gradient or an asymmetry that the structure's symmetry forbids. Where it makes a site's atoms differ, the largest is given. An NQR line leaves out the hyperfine field of that order, which would split it.", "The remaining notes are on the crystal's structure and ground state.", "The gap in r²SCAN+U may be too narrow, but a U on Mo or W can also open a gap in a crystal that is really a metal.", "r²SCAN+U can choose the wrong magnetic order, or give one to a crystal that really has none."], "caution": "The crystal's structure or ground state is in some doubt; see the notes after the results.", "structure": {"cell": {"a": 6.348, "b": 6.091, "c": 8.958}, "sites": [["Zn", "4e", 0, 0.25, 0.6232], ["In", "4c", 0.25, 0.25, 0.25], ["Mo", "4a", 0, 0, 0], ["O", "8h", 0, 0.0087, 0.2392], ["O", "8i", 0.2399, 0.25, 0.006]], "relaxed_in": "r²SCAN+U (U = 2.7 eV on Mo)", "starting_structure": "a calculated one from the Alexandria database"}, "values": {"sites": {"Zn": {"Vzz_1e21_V_per_m2": -0.93, "asymmetry": 0.54, "isotope": "67Zn", "quadrupole_coupling_size_MHz": 2.73, "highest_NQR_line_MHz": 0.78}, "In": {"Vzz_1e21_V_per_m2": -2.63, "asymmetry": 0.4, "Vzz_axis": "at 44° to its shortest bond (to O)", "isotope": "115In", "quadrupole_coupling_size_MHz": 49.1, "highest_NQR_line_MHz": 8.08}, "Mo": {"Vzz_1e21_V_per_m2": 1.77, "asymmetry": 0.14, "isotope": "95Mo", "quadrupole_coupling_size_MHz": 0.942, "highest_NQR_line_MHz": 0.281}, "O1": {"Vzz_1e21_V_per_m2": 2.99, "asymmetry": 0.27, "isotope": "17O", "quadrupole_coupling_size_MHz": 1.85, "highest_NQR_line_MHz": 0.548}, "O2": {"Vzz_1e21_V_per_m2": 3.55, "asymmetry": 0.0, "isotope": "17O", "quadrupole_coupling_size_MHz": 2.2, "highest_NQR_line_MHz": 0.659}}}, "ground_state": {"method": "r²SCAN+U", "program": "dft", "energy_above_hull_meV_per_atom": 26, "magnetic_order": "antiferromagnetic"}, "notes_on_the_results": {"notes": ["By Löwdin's projections, In's p orbital along the axis of Vzz holds 0.41 electrons, and the two across it 0.42 each on average. These counts move charge from anions to cations, so they compare only between sites with like neighbours, and to about 0.03 electron. In our tests an imbalance of under 0.2 electron followed the gradient poorly.", "The remaining notes are on the crystal's structure and ground state.", "A U works against bonds between atoms of Mo or W, and favours moments in their place. In this crystal, atoms of Mo or W have moments, and their polyhedra share edges or faces. Not all such neighbours really bond. But if these do, their moments, their couplings and the gap may be false, and a form with shorter bonds may be more stable. An oxide may also seem much more stable than it is: of 36 with such moments, the U lowered the energy above the hull in 28, and by over 100 meV per atom in 11."]}, "run_times": {"this_property": ["r²SCAN+U single point with electric field gradients (28 atoms, 108 k-points, spin-polarised): 30 s on 16 vCPUs (AMD EPYC).", "r²SCAN+U single point (28 atoms, 108 k-points, spin-polarised): 36 s on 16 vCPUs (AMD EPYC).", "Together these used 18 vCPU-minutes."]}}